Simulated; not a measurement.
{"formula": "K4CuNp3O12", "space_group": "I4/mmm", "property": "refractive index and optical absorption", "method": {"name": "r²SCAN by independent particles, moved to HSE06's gap, without excitons, local fields, phonons or spin–orbit coupling", "program": "dft", "known_error": "We have no test on magnets, and in our tests on 54 other crystals with direct gaps over 1.2 eV, it missed the refractive index measured below the gap by 3% on average."}, "notes": ["Spin–orbit coupling, which is left out, splits a partly filled f shell, and may change the gap and this spectrum markedly.", "The onsets share the error of HSE06's gap. We have no test on such magnets, and in our tests on four magnetic dioxides of actinides HSE06 missed the measured gap by 0.3 eV on average.", "The remaining notes are on the crystal's structure and ground state.", "A partly filled 5f shell has several states in r²SCAN, and a calculation can end in one that is up to 0.1 eV per atom above the lowest, with another gap and another ranking of the magnetic orders. An order of the 5f electrons can distort a crystal far more here than it really does: in our tests it strained a cubic one by 3.5%.", "The ground state's moments on neptunium are the spins alone, without the orbital moments that spin–orbit coupling brings. The real moments on neptunium, and their order, may be quite different, or they may vanish.", "r²SCAN puts the filled 5f levels of neptunium too high and the empty ones too low, so the real gap may be much wider than r²SCAN's, as it was by 1.5 to 2 eV in our tests of three dioxides.", "r²SCAN can choose the wrong magnetic order, or give one to a crystal that really has none."], "caution": "Some of these results are doubtful; see the notes after them.", "structure": {"cell": {"a": 8.303, "c": 8.562}, "sites": [["K", "8f", 0.25, 0.25, 0.25], ["Cu", "2a", 0, 0, 0], ["Np", "2b", 0, 0, 0.5], ["Np", "4c", 0, 0.5, 0], ["O", "4d", 0, 0.5, 0.25], ["O", "4e", 0, 0, 0.2806], ["O", "8i", 0.2576, 0, 0], ["O", "8j", 0.2446, 0.5, 0]], "relaxed_in": "r²SCAN", "starting_structure": "a calculated one from the Alexandria database"}, "values": {"refractive_index_at_long_wavelengths": 2.1, "electronic_permittivity": 4.42, "refractive_index_at_589_nm": 2.18, "refractive_index_at_589_nm_by_polarisation": {"across c": 2.23, "along c": 2.08}, "birefringence_at_long_wavelengths": 0.118, "birefringence_at_589_nm": 0.153, "abbe_number": 18, "onset_of_direct_absorption_at_1_per_μm_eV": 3.34, "onset_above_band_gap_eV": 0.41, "onset_of_direct_absorption_at_10_per_μm_eV": 3.38, "direct_absorption_at_589_nm_per_μm": 0, "efficiency_of_an_ideal_solar_cell_0.5_μm_thick_by_direct_absorption_percent": 0.8}, "ground_state": {"method": "r²SCAN", "program": "dft", "energy_above_hull_meV_per_atom": 50, "magnetic_order": "ferrimagnetic"}, "notes_on_the_results": {"notes": ["Every transition is moved up by 2.34 eV, which makes the least direct gap 3.04 eV, as in HSE06. The band gap in HSE06 is 2.92 eV, and without phonons nothing is absorbed between the two. The calculated cell is nearly 4 copies of a smaller one, whose bands it folds together, so the least direct gap here may be an indirect gap of that smaller cell.", "The transition across r²SCAN's least direct gap, at Γ in this cell's folded zone, is forbidden or nearly so: its Kane energy 2|p|²/m is under 0.01 eV. The first transition at that point whose mean Kane energy is 1 eV or more lies 1.19 eV higher.", "Some polarisation reaches 1 per μm at 3.33 eV, but from 3.46 to 3.81 eV none does, and only at 3.85 eV do they all. By axis, it is first reached at 3.33 eV across c and 3.85 eV along c. In between, the strongest absorption falls back to 0.00 per μm, at 3.58 eV.", "Up to 10 eV, the mean ε₂, smoothed by 0.1 eV, has 5 peaks, of which the lowest in energy and the most prominent are 0.47 at 3.4 eV, 2.7 at 4.0 eV, 4.4 at 5.7 eV and 5.1 at 7.2 eV.", "Sunlight (AM1.5G) offers 2.3 mA/cm² above the band gap of 2.92 eV, of which a film 500 nm thick on a mirror, with no reflection at its front, absorbs 0.3 by direct transitions. With only the radiative loss of a perfect absorber with that gap, a film's efficiency would be 0.8%. That is as uncertain as the absorption near the edge.", "The shift exceeds the gap that it corrects, so the strength of the absorption near the edge is uncertain. Where that absorption is strong, the index is uncertain too, even at long wavelengths. In a magnet one shift for all transitions is crude, and those within an ion's own shell, which colour many such crystals, are missing. With Np, spin–orbit coupling could lower the edge by anything from almost nothing to about 1.2 eV, and no value from this spectrum is corrected for that. If p, d or f levels of Np form a band edge, spin–orbit coupling mixes them, which can brighten a weak or forbidden transition, though not one that parity forbids, and can shrink the spread between polarisations. r²SCAN misplaces the f levels of Np, so the transitions from or to them are unreliable.", "A weaker band lies below the main absorption, and the onset at 1 per μm may be either's.", "The remaining notes are on the crystal's structure and ground state.", "The crystal's relaxation began in space group Im-3m with 20 atoms in the primitive cell, and didn't keep that symmetry."]}, "run_times": {"this_property": ["HSE06 single point with band energies, 2 runs (20 atoms, 3×3×3 k-mesh, bands at 4 k-points, spin-polarised): 2.3 to 3.4 min each on 16 vCPUs (Intel Xeon).", "PBEsol+U single point, 2 runs (20 atoms, 2×2×2 k-mesh, spin-polarised): 13 to 16 s each on 4 vCPUs (Intel Xeon).", "PBEsol+U search for the lowest filling of the orbitals (20 atoms, 2×2×2 k-mesh, spin-polarised, light settings): 42 s on 4 vCPUs (Intel Xeon).", "r²SCAN single point with independent-particle optics, 2 runs (20 atoms, 6×6×6 k-mesh, spin-polarised): 63 s (1 k-point for the optics, 63 empty bands) and 9.6 min (99 empty bands, k·p interpolation between the k-points) on 16 vCPUs (Intel Xeon).", "Together these used 4.4 vCPU-hours."]}}